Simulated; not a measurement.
{"formula": "Ba3GaN3", "space_group": "P6_3/m", "property": "dielectric response", "method": {"name": "r²SCAN perturbation theory, at 0 K", "program": "dft", "known_error": "In our tests against measurements, in r²SCAN, electronic permittivities of main-group and closed-shell compounds were typically 4% too high (65 crystals), and static ones under 20 were 4% off (85, mostly measured at room temperature)."}, "notes": ["In our tests on crystals that have gaps under 1.5 eV and no Pb or Bi, the electronic permittivity was up to 40% off.", "The indices and the reflectance, at normal incidence, hold well below the gap and above the vibrations, and the polarisability is by Clausius and Mossotti's relation. A single permittivity is a mean over directions, and the single index and the reflectance follow from the mean electronic permittivity. The principal indices are listed lowest first, and the birefringence is their spread.", "Tensors have x along a and y in the plane of a and b, and a Born tensor is that of the atom at its site's listed position, with a row for each direction of the field.", "The listed frequencies are harmonic, at Γ and transverse, with each degenerate set given once. Stability away from Γ wasn't calculated."], "caution": "Some of these results are doubtful; see the notes after them.", "structure": {"cell": {"a": 8.013, "c": 5.764}, "sites": [["Ba", "6h", 0.3615, 0.0691, 0.25], ["Ga", "2c", "1/3", "2/3", 0.25], ["N", "6h", 0.1085, 0.6914, 0.25]], "relaxed_in": "r²SCAN", "starting_structure": "a calculated one from the Materials Project"}, "values": {"static_permittivity": 19.1, "electronic_permittivity": 6.81, "ionic_permittivity": 12.2, "refractive_index": 2.61, "principal_refractive_indices": [2.231, 2.78, 2.78], "birefringence": 0.549, "reflectance_below_the_gap": 0.199, "electronic_polarisability_Å3_per_formula_unit": 25.2, "static_permittivity_tensor": [[18.2, 0, 0], [0, 18.2, 0], [0, 0, 20.7]], "electronic_permittivity_tensor": [[7.73, 0, 0], [0, 7.73, 0], [0, 0, 4.98]], "born_charges_e": [{"site": "Ba", "mean": 2.58, "tensor": [[1.97, -0.63, 0], [-0.66, 3.32, 0], [0, 0, 2.45]]}, {"site": "Ga", "mean": 1.38, "tensor": [[2.25, 0.09, 0], [-0.09, 2.25, 0], [0, 0, -0.35]]}, {"site": "N", "mean": -3.04, "tensor": [[-3.42, -0.26, 0], [-0.17, -3.38, 0], [0, 0, -2.34]]}], "infrared_active_frequencies_cm-1": [102, 112, 168, 247, 361, 546], "permittivity_that_each_adds": [0.14, 3.84, 4.09, 1.39, 2.32, 0.46], "other_optical_frequencies_cm-1": [67, 72, 84, 85, 96, 96, 105, 111, 123, 124, 159, 163, 194, 237, 263, 271, 387, 533, 573, 575], "highest_polar_longitudinal_frequency_cm-1": 583}, "ground_state": {"method": "r²SCAN", "program": "dft", "energy_above_hull_meV_per_atom": 0, "magnetic_order": "none"}, "notes_on_the_results": {"notes": ["The k-mesh may be coarse for the vibrations. It wasn't refined further, since a small error in their forces would change the static permittivity by under 4%.", "The least direct gap is only 0.74 eV in r²SCAN, whose gaps are usually too narrow, so the electronic permittivity and the figures that grow with it may be too large. In our tests r²SCAN's ε∞ was 7% above measurement in GaAs, but 29% in Cu₂O, whose band edge has d states.", "Of the 12.2 that the ions add to the mean permittivity, 4.09 comes from the vibration at 168 cm⁻¹ (kinetic energy 49% Ga, 29% Ba and 23% N), 3.84 from that at 112 cm⁻¹ (58% Ga, 21% Ba and 21% N) and 2.32 from that at 361 cm⁻¹ (84% N and 15% Ga). The lowest vibration that adds 0.1 or more is at 102 cm⁻¹ (92% Ba), and adds 0.14. The polar vibrations' mean frequency, weighted by what each adds and taken over inverse squares, is 156 cm⁻¹.", "The lowest optical vibration's kinetic energy is 96% Ba, and the highest one's 100% N.", "The structure's symmetry forbids piezoelectricity.", "The remaining notes are on the crystal's structure and ground state.", "At its size, the gap in r²SCAN is typically 20 to 40% too narrow, by our tests, and can be under half the real one."]}, "run_times": {"this_property": ["r²SCAN DFPT Γ-point phonons, permittivity and Born charges with their ground state (14 atoms, 175 k-points, further k-points of its own for the field's response): 2.0 min on 16 vCPUs (AMD EPYC)."]}}